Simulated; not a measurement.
{"formula": "Hf3Zr2As2", "space_group": "C2/m", "property": "plasma frequency and Fermi velocity", "method": {"name": "r²SCAN", "program": "The DFT code and BoltzTraP2 26.3.1", "known_error": "In our tests on 28 metals, its plasma frequencies missed the measured ones by 13% in the median and were mostly too high, most of all in the magnets Fe and FeSn, at 1.7 and 2.6 times the measured."}, "notes": ["BoltzTraP2 interpolated the bands from 1171 irreducible k-points. The sums over the Fermi surface are at 300 K, without spin–orbit coupling. The plasma frequency is Drude's, unscreened. All electrons are taken to have one mean free path λ, which isn't calculated. Correlations that make electrons heavier are left out."], "values": {"plasma_frequency_eV": 2.88, "rms_fermi_velocity_1e5_m_per_s": 2.96, "resistivity_times_mean_free_path_1e-16_ohm_m2": 19.2, "lowest_plasma_frequency_eV": 2.42, "highest_plasma_frequency_eV": 3.1, "resistivity_times_mean_free_path_along_best_axis_1e-16_ohm_m2": 16.5, "resistivity_times_mean_free_path_along_worst_axis_1e-16_ohm_m2": 26.8}, "structure": {"cell": {"a": 10.594, "b": 3.747, "c": 7.543, "beta": 109.4}, "sites": [["Hf", "2a", 0, 0, 0], ["Hf", "4i", 0.1246, 0, 0.4528], ["Zr", "4i", 0.3572, 0, 0.1945], ["As", "4i", 0.3366, 0, 0.7911]], "relaxed_in": "r²SCAN", "starting_structure": "a calculated one from the Alexandria database"}, "ground_state": {"method": "r²SCAN", "program": "dft", "energy_above_hull_meV_per_atom": 95, "magnetic_order": "none"}, "notes_on_the_results": {"notes": ["The plasma frequency is 3.10 eV at 5° from a, 3.07 along b and 2.42 at 5° from the normal to the ab plane, with a root mean square of 2.88. On their own k-mesh, these sums have 0.73 states per eV and atom at the Fermi level.", "The resistivity times λ is 16.5 × 10⁻¹⁶ Ω m² at 2° from a, 17.3 along b and 26.8 at 2° from the normal to the ab plane, with a harmonic mean of 19.2."]}, "run_times": {"this_property": ["r²SCAN single point with band energies, 5 runs (7 atoms, 392 k-points): from 8 s (bands at 182 k-points) to 28 s (bands at 1,171 k-points) on 16 vCPUs (AMD EPYC), summing to 82 s.", "BoltzTraP2, band interpolation and Boltzmann transport, 3 runs (7 atoms, 5 bands): from 4 s (182 irreducible k-points) to 7 s (1,171 irreducible k-points) on 4 vCPUs (AMD EPYC), summing to 15 s.", "Together these used 23 vCPU-minutes."]}}